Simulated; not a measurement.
{"formula": "FeNi3", "space_group": "Pmmm", "property": "magnetic ground state among collinear orders", "method": {"name": "r²SCAN", "program": "dft", "known_error": "On metals of V to Ni other than oxides and halides in our tests, it told rightly whether a magnet has a net moment or is an antiferromagnet in 82 of 96, made strong magnets' net moments 14% too large on average, and gave moments to 13 of 22 that have no magnetic order. Its competing phases and elements may have used one too. Put on one zero, their energies agreed within 0.13 meV per atom in nine of ten, but about one magnetic run in fifty ended in another state."}, "notes": ["The moments are spins alone, and a site's is that within a sphere whose radius is about 0.4 of its atom's shortest bond.", "A label such as Ni1 counts that element's sites, in the structure's order.", "Moments that are too large can reverse the polarisation's sign, as they do in iron.", "r²SCAN puts the magnetic metals Cr, Fe and Co too low in energy beside many of their compounds, so one that has been made can seem unstable, most of all where that element is among its competing phases.", "In our tests r²SCAN made most magnetic metals' net moments too large, a few by over half. A weak moment can be several times too large, and even a large one may not be real."], "caution": "Some of these results are doubtful; see the notes after them.", "values": {"magnetic_order": "ferromagnetic", "kind_of_order_is_decided_in_this_method": true, "net_moment_μB_per_formula_unit": 5.03, "magnetisation_T": 1.35, "site_moments_μB": {"Fe": 3.05, "Ni1": 0.77, "Ni2": 0.76}, "spin_polarisation_at_fermi_level_percent": -63, "list_of_orders": [{"order": "parallel spins", "energy_meV_per_magnetic_atom": 0}, {"order": "spins opposed in none of the Fe–Fe pairs at 2.49 Å, none at 3.49 Å and half at 5.00 Å", "energy_meV_per_magnetic_atom": 32}, {"order": "spins opposed in none of the Fe–Fe pairs at 2.49 Å, none at 3.49 Å and all at 5.00 Å", "energy_meV_per_magnetic_atom": 67}, {"order": "spins opposed in half of the Fe–Fe pairs at 2.49 Å, none at 3.49 Å and none at 5.00 Å", "energy_meV_per_magnetic_atom": 73}, {"order": "spins opposed in all of the Fe–Fe pairs at 2.49 Å, none at 3.49 Å and none at 5.00 Å", "energy_meV_per_magnetic_atom": 113}]}, "measured": ["Measured on Fe0.25Ni0.75 (Pm-3m): ordered moment 3.1 μB (single crystal, for Fe, 300 K, atomically ordered, neutron scattering).", "Measured on FeNi3 (Pm-3m): ordered moment 3 μB (for Fe, ordered alloy, approximate value, neutron scattering).", "Measured on FeNi3 (phase not stated): ordered moment 2.91 μB (for Fe).", "Measured on Ni3Fe (Pm-3m): saturation magnetisation 1.265 T (300 K).", "Measured on FeNi3 (Cu3Au (L1_2) type, ordered, Pm-3m): saturation magnetisation 1.265 T (298 K).", "Measured on Ni3Fe (Cu3Au type, Pm-3m): saturation magnetisation 1.257 T (ordered, approximate).", "Measured on Ni3Fe (Pm-3m): saturation moment per atom 1.183 μB (magnetic induction).", "Measured on Fe0.25Ni0.75 (Pm-3m): saturation moment per atom 1.22 μB (single crystal, 300 K, atomically ordered, volume magnetization)."], "structure": {"cell": {"a": 2.484, "b": 3.499, "c": 4.991}, "sites": [["Fe", "1a", 0, 0, 0], ["Ni", "1c", 0, 0, 0.5], ["Ni", "2t", 0.5, 0.5, 0.2561]], "relaxed_in": "r²SCAN", "starting_structure": "a calculated one from the Alexandria database"}, "ground_state": {"method": "r²SCAN", "program": "dft", "energy_above_hull_meV_per_atom": 57}, "notes_on_the_results": {"notes": ["By their coarse meshes of k-points, the list's energies can be several meV off.", "The polarisation is averaged over about 0.1 eV, and is negative since it favours the minority spin.", "The crystal lies 57 meV per atom above another structure of this formula, a measured one (COD 9013941) in space group Pm-3m.", "This is the lowest state found from 12 collinear starts. The list's distances and energies, per Fe or Ni atom, are from rougher runs with fewer k-points, on the structure relaxed from parallel spins. With the two compared states relaxed and with the full k-points, the best other state of short period lies 64 meV per Fe or Ni atom higher. An order that turns over less often, as with two layers up and two down, lies closer to parallel spins, at +31 meV per Fe or Ni atom with the full k-points, but isn't counted as the best other state. The list leaves out further states, from +102 up."]}}